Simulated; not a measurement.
{"formula": "GeSb4S7", "space_group": "P2_1/m", "property": "Seebeck coefficient against doping and temperature", "of": {"carriers": "electrons"}, "method": {"name": "Boltzmann equation at a constant relaxation time, on r²SCAN's bands with spin–orbit coupling and without rVV10", "program": "The DFT code and BoltzTraP2 26.3.1", "known_error": "In our only tests with gaps over 1 eV in r²SCAN, on three oxides and TiCoSb, whose gaps reach 2.2 eV, it fell short of all 14 measured coefficients, typically by a third. Our checks add no k-points between the lines that a note describes, so a value can occasionally be off by several times what they show, above all where many bands cross near an edge, as in a supercell."}, "notes": ["Each mass is that of one parabolic band with as many electrons and the same conductivity or Seebeck coefficient.", "While one sign of carrier conducts, the coefficient depends on how the relaxation time changes with energy, and not on its length. The second set of values has scattering in proportion to the density of states, which in doped crystals missed measurements by more, nearly always falling short, and sometimes had the wrong sign.", "The highest power factor is sought among the dopings of 10¹⁷ to 10²¹ per cm³ that give the coefficient the carriers' own sign, and leave the Fermi level within 0.5 eV of the gap.", "Doping only moves the Fermi level in the static crystal's bands, which is crude at 10²¹ per cm³. Phonon drag and polarons are left out, and whether the crystal can be so doped or so heated isn't calculated.", "The remaining notes are on the crystal's structure and ground state.", "The gap in r²SCAN+rVV10 is typically 20 to 30% too narrow, by our tests."], "caution": "Some of these results are doubtful; see the notes after them.", "structure": {"cell": {"a": 11.343, "b": 3.814, "c": 13.97, "beta": 104.97}, "sites": [["Ge", "2e", 0.1377, 0.25, 0.2924], ["Sb", "2e", 0.4245, 0.25, 0.8759], ["Sb", "2e", 0.555, 0.25, 0.613], ["Sb", "2e", 0.8378, 0.25, 0.0272], ["Sb", "2e", 0.8479, 0.25, 0.4515], ["S", "2e", 0.0099, 0.25, 0.6088], ["S", "2e", 0.026, 0.25, 0.8923], ["S", "2e", 0.261, 0.25, 0.4617], ["S", "2e", 0.3926, 0.25, 0.0434], ["S", "2e", 0.5409, 0.25, 0.3172], ["S", "2e", 0.7386, 0.25, 0.7524], ["S", "2e", 0.7467, 0.25, 0.1744]], "relaxed_in": "r²SCAN+rVV10", "starting_structure": "a guess, made by putting other elements into another crystal's structure, and relaxing or resizing it with learned potentials"}, "values": {"net_doping_per_cm3": [1e+18, 1e+19, 1e+20, 1e+21], "seebeck_coefficient_microvolt_per_K": {"300 K": [-445, -254, -94, -32], "600 K": [-537, -340, -155, -53], "900 K": [-590, -395, -206, -74]}, "seebeck_coefficient_with_scattering_by_density_of_states_microvolt_per_K": {"300 K": [-375, -186, -60, 12], "600 K": [-478, -284, -112, 26], "900 K": [-533, -337, -150, 12]}, "seebeck_coefficient_by_axis_microvolt_per_K": {"best conducting": {"300 K": [-452, -260, -99, -23], "600 K": [-542, -345, -158, -39], "900 K": [-590, -395, -204, -60]}, "second": {"300 K": [-435, -245, -83, -65], "600 K": [-522, -326, -140, -102], "900 K": [-587, -399, -217, -123]}, "third": {"300 K": [-394, -197, -18, -78], "600 K": [-480, -284, -123, -117], "900 K": [-577, -388, -227, -140]}}, "conductivity_over_relaxation_time_1e18_per_ohm_m_s": {"300 K": [0.06, 0.58, 4.8, 27], "600 K": [0.047, 0.47, 4.1, 24], "900 K": [0.039, 0.38, 3.5, 21]}, "conductivity_over_relaxation_time_by_axis_1e18_per_ohm_m_s": {"best conducting": {"300 K": [0.14, 1.4, 12, 65], "600 K": [0.12, 1.2, 11, 56], "900 K": [0.098, 0.97, 8.9, 49]}, "second": {"300 K": [0.023, 0.22, 1.7, 13], "600 K": [0.017, 0.16, 1.3, 11], "900 K": [0.013, 0.13, 1.1, 9.4]}, "third": {"300 K": [0.014, 0.13, 0.49, 4.2], "600 K": [0.0069, 0.065, 0.41, 4.0], "900 K": [0.0048, 0.046, 0.38, 3.6]}}, "undoped_seebeck_coefficient_microvolt_per_K": {"600 K": -546, "900 K": -370}, "undoped_seebeck_coefficient_with_scattering_by_density_of_states_microvolt_per_K": {"600 K": -897, "900 K": -614}, "undoped_seebeck_coefficient_by_axis_microvolt_per_K": {"best conducting": {"600 K": -709, "900 K": -468}, "second": {"600 K": 81, "900 K": 23}, "third": {"600 K": -306, "900 K": null}}, "undoped_conductivity_over_relaxation_time_1e18_per_ohm_m_s": {"600 K": 4e-05, "900 K": 0.0036}, "undoped_conductivity_over_relaxation_time_by_axis_1e18_per_ohm_m_s": {"best conducting": {"600 K": 9.3e-05, "900 K": 0.0084}, "second": {"600 K": 2.2e-05, "900 K": 0.0018}, "third": {"600 K": 6.6e-06, "900 K": 0.00053}}, "undoped_carriers_of_each_sign_per_cm3": {"600 K": 630000000000000.0, "900 K": 6.9e+16}, "fermi_level_above_the_conduction_band_bottom_eV": {"300 K": [-0.07, 0.0, 0.09, 0.37], "600 K": [-0.2, -0.08, 0.07, 0.35], "900 K": [-0.36, -0.18, 0.02, 0.32]}, "conductivity_mass_in_electron_masses": {"300 K": [0.47, 0.48, 0.58, 1.0], "600 K": [0.59, 0.6, 0.68, 1.2], "900 K": [0.73, 0.74, 0.81, 1.4]}, "seebeck_mass_in_electron_masses": {"300 K": [0.69, 0.7, 0.72, 1.1], "600 K": [0.7, 0.7, 0.69, 0.9], "900 K": [0.72, 0.72, 0.73, 0.85]}, "highest_power_factor_over_relaxation_time_1e10_W_per_m_K2_s": {"300 K": 5.1, "600 K": 10, "900 K": 16}, "doping_at_that_power_factor_per_cm3": {"300 K": 4e+19, "600 K": 8e+19, "900 K": 2e+20}, "seebeck_coefficient_at_that_power_factor_microvolt_per_K": {"300 K": -145, "600 K": -169, "900 K": -162}, "gap_of_these_bands_eV": 1.23}, "ground_state": {"method": "r²SCAN+rVV10", "program": "dft", "energy_above_hull_meV_per_atom": 25, "magnetic_order": "none"}, "notes_on_the_results": {"notes": ["The bands have a gap of 1.23 eV, against a gap of 1.26 eV without spin–orbit coupling.", "The sums count the calculated bands' states within 1.2 eV of the band edges, with BoltzTraP2's limit on the Fermi function's argument (fd._FD_XMAX) set to 60. For the second set, our script finds the mean squared velocity at each energy in bins of 0.005 meV, on up to eight randomly shifted k-meshes.", "BoltzTraP2 interpolated the bands from 497 k-points that symmetry leaves distinct, and misses further points near the edges by about 2 meV. The crystal's lattice planes lie up to 13.5 Å apart, so each k-point near a band edge was put on a line of 16 across the zone, at right angles to those planes. As a check, the sums were repeated with lines of half as many, and with a Fourier series that is smoother from one line to the next, each time with other random shifts. That changes the given tables of Seebeck coefficients and conductivities by 3% or less, with a coefficient's size taken as at least 86 μV/K and at most 500. Any that it changes by over 5%, or doesn't give, is null, as is an axis's coefficient wherever its conductivity is. So is any mass or power factor that rests on one, or itself changes by over 10%, or whose best doping isn't settled.", "The undoped values hang on the gap, and the coefficient above all on the assumption that electrons and holes have the same relaxation time. At 600 and 900 K they hold only for a perfect crystal, since a real one's defects can outnumber so few carriers. At 300 K so few carriers cross the gap that they aren't given.", "The values without an axis are for grains of all orientations side by side. In so low a symmetry the axes are the conductivity's principal ones, which are found anew at each doping and temperature. It can conduct under 5% as well along the third as it does at best, so the coefficient there is of little use, and a few carriers of the other sign can set it.", "The remaining notes are on the crystal's structure and ground state.", "Learned potentials relaxed some other structures of this formula and put them higher, and DFT didn't calculate them, so one may still be lower."]}, "run_times": {"this_property": ["r²SCAN single point (24 atoms, 18 k-points): 16 s on 4 vCPUs (AMD EPYC).", "r²SCAN single point (24 atoms, 72 k-points): 10 s on 16 vCPUs (AMD EPYC).", "r²SCAN single point with band energies, 2 runs (24 atoms, 18 k-points): 15 s (bands at 51 k-points) and 15 s (bands at 26 k-points) on 16 vCPUs (AMD EPYC).", "r²SCAN+SOC single point with band energies, 3 runs (24 atoms, 18 k-points): from 22 s (bands at 25 k-points) to 45 s (bands at 74 k-points) on 16 vCPUs (AMD EPYC), summing to 1.8 min.", "r²SCAN+SOC single point with band energies, 3 runs (24 atoms, 18 k-points): from 2.1 min (bands at 125 k-points) to 4.5 min (bands at 126 k-points) on 16 vCPUs (Intel Xeon), summing to 9.5 min.", "BoltzTraP2, band interpolation and Boltzmann transport, 3 runs (24 atoms, 19 bands): from 16 s (253 irreducible k-points) to 27 s (497 irreducible k-points) on 4 vCPUs (AMD EPYC), summing to 63 s.", "Together these used 3.3 vCPU-hours."]}}